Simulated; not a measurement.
{"material": "amorphous Si₅₆N₄₄ at 2.384 g/cm³", "family": "covalent amorphous films", "design": {"base": "Si", "second": "N", "second_percent": 44, "third": null, "third_percent": 0, "fourth": null, "fourth_percent": 0, "packing": 85}, "nominal_atomic_percent": {"N": 44.0, "Si": 56.0}, "method": "One cell of this glass, which learned potentials quenched from the melt and DFT then relaxed. One cell's values scatter about the glass's. Springs hindered gas molecules from forming while it was hot, and where there is Si they also hinder any O from bonding to C or H. The density is an input. So fast a quench leaves far more dangling bonds than a real film has, and the composition may really crystallise or unmix. VASP then calculated the cells in r²SCAN+rVV10 at one k-point, without spin. A cell counts as relaxed if no force is over 0.15 eV/Å. A learned potential proposes how the ions follow a strain or a field, and directions in which it slides are pinned. That can leave one cell's modulus a fifth too high. The moduli are Voigt's averages, an upper bound. Neighbours are counted within 0.4 Å of the sum of their covalent radii but not across four-membered rings, and their means are over the atoms other than hydrogen. The mean bond length averages each kind of bond's median, and leaves out bonds to hydrogen. The formation energy is from the elements' crystals and molecules, whose runs had their own cutoff and k-meshes, with no correction. The electrons' responses are plain r²SCAN's. The spectrum is of independent electrons on a finer mesh, with the empty bands raised by HSE06's shift. The index is at 633 nm, from ε∞ in a finite field, with that spectrum's dispersion. A defect's absorption can pull a cell's index below √ε∞.", "check_against_measurements": {"summary": "Against measurements on deposited films, at their measured densities, this method's mean error, and its root-mean-square error in a change, were: Young's modulus 15% high and 31% (9 cases, and 4 with no value); index 31% high and 76% (10 cases, and 7 with no value); dielectric constant κ 4% low and 23% (13 cases, and 1 with no value). Over amorphous materials of all sorts, they were 1% high and 2% for 50 bond lengths, and 1% high and 13% for 53 coordination numbers. The index did no better than predicting no change. No formation energy or thermal conductivity was compared.", "properties": {"Young's modulus": {"bar": "missed, with an error in a change of 31%, against a bar of 22% and 143% for predicting no change", "least_change_taken_as_resolved": "37%"}, "dielectric constant κ": {"bar": "missed, with an error in a change of 23%, against a bar of 15% and 40% for predicting no change", "least_change_taken_as_resolved": "27%"}, "mean bond length": {"bar": "missed, with an error in a change of 2.7% among films, against a bar of 2% and 22% for predicting no change", "least_change_taken_as_resolved": "4%"}, "mean coordination number": {"bar": "missed, with an error in a change of 13% (15% among films), against a bar of 10% and 69% for predicting no change", "least_change_taken_as_resolved": "17%"}}, "failed": {"refractive index": "an error in a change of 76%, against a bar of 3.5% and 18% for predicting no change"}}, "atoms_in_the_cell": {"N": 44, "Si": 56}, "density_g_per_cm3": 2.384, "youngs_modulus_gpa": 168.882, "mean_coordination": 3.52, "mean_bond_length_angstrom": 1.92, "formation_energy_ev_per_atom": -0.683, "pressure_gpa": -5.262, "bulk_modulus_gpa": 93.674, "shear_modulus_gpa": 70.395, "hse06_gap_between_levels_at_gamma_ev": 1.109, "failures": ["It gave no response to a field. The electrons didn't reach self-consistency."], "structure_from_the_learned_potential": {"cubic_cell_side_angstrom": 11.51, "positions_angstrom": {"N": [[5.733, 5.388, 9.2], [0.703, 9.77, 9.523], [8.421, 10.155, 8.979], [1.042, 3.583, 5.18], [7.719, 6.632, 0.038], [1.825, 6.378, 6.203], [2.853, 8.296, 8.182], [10.023, 2.44, 6.174], [2.56, 11.183, 8.01], [10.487, 2.673, 3.325], [3.618, 2.273, 5.654], [10.37, 8.567, 7.806], [10.123, 11.201, 10.817], [1.776, 2.395, 0.492], [9.982, 8.199, 10.485], [3.566, 10.052, 10.411], [6.112, 11.281, 9.898], [3.031, 5.434, 8.408], [8.739, 4.124, 0.973], [3.819, 8.435, 5.512], [10.655, 5.155, 5.047], [11.143, 4.982, 7.491], [5.878, 4.556, 0.567], [3.762, 3.796, 10.44], [5.942, 8.286, 10.055], [1.55, 1.348, 3.495], [0.947, 4.087, 9.904], [2.504, 2.708, 8.16], [4.738, 1.241, 8.074], [8.829, 1.385, 1.533], [4.937, 9.885, 7.927], [5.64, 7.358, 7.336], [11.493, 0.6, 1.589], [4.37, 11.185, 5.559], [6.218, 2.686, 9.884], [0.677, 6.846, 9.106], [10.51, 11.463, 7.89], [9.934, 5.264, 10.182], [1.044, 1.201, 6.413], [8.11, 6.993, 8.748], [4.133, 1.169, 11.171], [7.175, 5.493, 2.811], [10.57, 2.498, 11.259], [0.762, 1.187, 9.52]], "Si": [[6.882, 9.091, 4.017], [10.857, 0.88, 6.447], [1.665, 1.023, 1.613], [9.063, 7.513, 7.315], [5.475, 4.187, 10.415], [7.932, 2.438, 9.383], [2.383, 9.807, 9.074], [7.462, 0.583, 2.262], [7.561, 4.638, 5.994], [5.558, 6.07, 6.063], [0.643, 2.557, 10.66], [7.405, 5.244, 1.103], [7.935, 11.506, 4.532], [10.214, 11.043, 4.664], [8.429, 2.719, 6.968], [2.043, 6.791, 8.002], [11.259, 8.32, 9.284], [11.314, 1.097, 3.223], [4.606, 9.741, 4.597], [1.914, 2.079, 5.131], [10.181, 0.947, 0.513], [4.731, 3.845, 1.776], [4.646, 4.912, 7.845], [9.018, 9.761, 10.65], [3.441, 2.683, 0.205], [3.283, 6.724, 5.198], [9.373, 3.714, 10.91], [6.15, 6.689, 3.608], [1.699, 1.193, 8.038], [9.738, 5.496, 6.474], [2.531, 4.041, 9.248], [5.889, 2.224, 3.108], [7.483, 3.986, 3.739], [8.973, 6.764, 10.293], [4.533, 9.943, 2.176], [6.542, 7.961, 0.169], [10.8, 3.422, 4.861], [6.927, 9.845, 1.697], [11.38, 5.265, 9.193], [4.763, 7.645, 1.731], [8.769, 9.243, 5.496], [0.67, 5.072, 6.011], [4.006, 2.659, 7.334], [4.305, 8.464, 7.214], [3.449, 11.175, 0.327], [7.0, 0.949, 6.458], [6.381, 7.003, 8.88], [7.481, 0.08, 8.844], [4.143, 11.278, 7.325], [11.26, 11.302, 9.491], [9.069, 2.99, 2.323], [3.84, 5.887, 2.946], [5.011, 1.289, 5.116], [5.18, 9.82, 9.664], [5.222, 1.255, 9.803], [9.498, 10.069, 7.617]]}}, "structure_relaxed_by_dft": {"cubic_cell_side_angstrom": 11.51, "positions_angstrom": {"N": [[5.719, 5.408, 9.181], [0.703, 9.769, 9.513], [8.396, 10.124, 8.922], [1.052, 3.539, 5.153], [7.837, 6.719, 0.065], [1.864, 6.344, 6.205], [2.86, 8.29, 8.194], [10.022, 2.444, 6.169], [2.552, 11.188, 8.015], [10.473, 2.657, 3.308], [3.594, 2.224, 5.679], [10.398, 8.573, 7.795], [10.041, 11.114, 10.827], [1.771, 2.368, 0.505], [10.045, 8.149, 10.42], [3.558, 10.068, 10.409], [6.119, 11.283, 9.921], [3.04, 5.41, 8.392], [8.727, 4.161, 0.954], [3.831, 8.372, 5.539], [10.702, 5.154, 5.067], [11.212, 4.905, 7.495], [5.871, 4.609, 0.562], [3.769, 3.779, 10.439], [6.009, 8.339, 10.088], [1.505, 1.298, 3.479], [0.969, 4.06, 9.927], [2.495, 2.69, 8.16], [4.735, 1.245, 8.114], [8.785, 1.417, 1.498], [4.924, 9.89, 7.949], [5.684, 7.379, 7.344], [11.443, 0.586, 1.57], [4.335, 11.178, 5.583], [6.228, 2.699, 9.904], [0.694, 6.815, 9.08], [10.478, 11.457, 7.899], [9.967, 5.221, 10.156], [1.014, 1.174, 6.413], [8.131, 6.973, 8.765], [4.138, 1.167, 11.217], [7.15, 5.511, 2.818], [10.541, 2.462, 11.243], [0.73, 1.169, 9.534]], "Si": [[6.907, 9.313, 4.176], [10.824, 0.872, 6.45], [1.616, 1.002, 1.62], [9.117, 7.462, 7.327], [5.47, 4.208, 10.413], [7.922, 2.448, 9.365], [2.385, 9.811, 9.073], [7.4, 0.682, 2.275], [7.647, 4.645, 5.965], [5.703, 6.094, 6.053], [0.634, 2.533, 10.681], [7.401, 5.325, 1.093], [7.866, 0.049, 4.498], [10.114, 11.042, 4.68], [8.405, 2.706, 6.943], [2.066, 6.776, 8.003], [11.309, 8.299, 9.242], [11.25, 1.049, 3.218], [4.588, 9.728, 4.636], [1.896, 2.028, 5.127], [10.121, 0.912, 0.494], [4.711, 3.927, 1.795], [4.653, 4.931, 7.805], [9.007, 9.612, 10.514], [3.444, 2.701, 0.234], [3.212, 6.737, 5.125], [9.35, 3.695, 10.893], [6.104, 6.723, 3.561], [1.669, 1.184, 8.046], [9.813, 5.486, 6.518], [2.543, 4.018, 9.253], [5.866, 2.305, 3.126], [7.482, 3.999, 3.72], [9.032, 6.713, 10.272], [4.427, 9.9, 2.221], [7.109, 8.38, 0.015], [10.799, 3.42, 4.842], [6.754, 9.914, 1.893], [11.42, 5.224, 9.186], [4.79, 7.608, 1.779], [8.791, 9.1, 5.537], [0.714, 5.009, 6.015], [4.006, 2.652, 7.347], [4.33, 8.453, 7.242], [3.442, 11.166, 0.336], [6.987, 0.956, 6.45], [6.405, 7.027, 8.91], [7.465, 0.06, 8.818], [4.137, 11.286, 7.349], [11.223, 11.281, 9.503], [9.065, 3.018, 2.291], [3.626, 5.937, 2.887], [4.986, 1.276, 5.121], [5.184, 9.827, 9.685], [5.228, 1.265, 9.837], [9.49, 10.047, 7.571]]}}, "run_times": ["melt and quenches on learned NEPs in LAMMPS, and an anneal on PET-MAD-S 1.6, 6 runs (100 atoms): 4,711 to 5,543 s each on 4 vCPUs (AMD EPYC).", "r²SCAN+rVV10 relaxation in VASP, 6 runs (100 atoms): 404 to 838 s each on 16 vCPUs (AMD EPYC, Intel Xeon).", "r²SCAN response to a field in VASP, 3 runs (100 atoms): 850 to 1,832 s each on 16 vCPUs (AMD EPYC, Intel Xeon).", "r²SCAN response to a field in VASP (again, by damped steps, as the Born charges had missed their sum rule), 3 runs (100 atoms): 3,353 to 4,739 s each on 16 vCPUs (AMD EPYC).", "r²SCAN+rVV10 force constants in VASP, 3 runs (100 atoms): 445 to 784 s each on 16 vCPUs (AMD EPYC, Intel Xeon).", "r²SCAN+rVV10 elastic constants in VASP, 6 runs (100 atoms): 790 to 1,394 s each on 16 vCPUs (AMD EPYC, Intel Xeon).", "HSE06 levels in VASP, 4 runs (100 atoms): 124 to 180 s each on 16 vCPUs (AMD EPYC).", "r²SCAN optical spectrum in VASP, 4 runs (100 atoms): 305 to 549 s each on 16 vCPUs (AMD EPYC, Intel Xeon).", "r²SCAN response to a field in VASP, with no result: 5,510 s on 16 vCPUs (AMD EPYC)."]}